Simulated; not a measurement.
{"series": "one dangling bond's passivants (at H133, a dangling bond on Si, backed by three O) in a stack of nitrided SiO₂ on Si(110), by the passivant", "what_changes": "the passivant", "about": "These values are gathered from the members' own records, and the series may have further members that aren't given here. A pair of members is compared in the methods that have both. The methods disagree on it if two put it in opposite orders, each by more than any stated margin, and it's otherwise too close to tell if one is within that margin. Signs are counted likewise. A percentage is null where the mean size is within the margin. Agreement between methods doesn't show that they're right.", "quantities": [{"quantity": "the binding energy against the free atoms or radicals, in eV, with the Fermi level at mid-gap in Si", "methods_and_checks": ["Plane-wave PAW DFT, with waves that fade out about a cutoff of 510 eV and end at 561, the one k-point (¼, ¼, ¼) and 0.01 eV of Gaussian smearing. The meta-GGA r²SCAN and the screened hybrid HSE06 each relaxed all the atoms, at a fixed lattice. The learned potential PET-MAD proposed the forms. Each defect is in its lowest held charge, and a group such as OH is whole unless a note says otherwise. A layer's band edges are calculated apart, in the same functional on a k-mesh, and lined up by the potential at its inner atoms. They are the bulk material's, and lack a thin layer's confinement, though a monolayer's are those of the lone sheet. A crystal's have r²SCAN's shift from spin–orbit coupling, which nothing else has, and a glass's lie in the tails of its bands. Against 10 measured activation energies of H₂'s reaction with dangling bonds and of the H's loss, with zero-point terms, HSE06 was 0.35 eV off on average (16% of their size). That missed our marks, but beat predicting no change between like cases. The others' mean misses were: HISS 0.36 eV (17%), r²SCAN 0.39 eV (18%). At the Si and Ge of a channel, its barriers counted from H₂ in the gas were on average 0.33 eV too low (21%), and its energies to free an H atom 0.48 eV too high (18%). Some of the measured barriers count from H₂ dissolved in the oxide, which could move that first error by 0.1 eV (6%) either way. Those are all in Si, SiGe, SiC or SiO₂, and no other material's, passivant's or step's energy was checked. r²SCAN's anharmonic X–H stretches were on average 2.6% from 12 measured ones, some of them on free surfaces. That failed our check, as it did no better between like cases than predicting no change. Against 10 measured levels of dangling bonds at Si and SiC under SiO₂, HSE06 was 0.58 eV off on average (28% of the gap). That failed our check, as it did no better between like cases than predicting no change. On Si its +1/0 levels were on average 0.31 eV too low (28%), and its 0/−1 levels 0.13 eV too high (12%). On SiC those of a C adatom over a second-layer C, which may not be the measured centre, were 2.01 eV too high (62%). Against 46 measured levels of main-group defects in bulk crystals, placed in the middle of such stacks' channels, HSE06 gave a value for 43, and was 0.13 eV off on average (7% of the gap). That missed our marks, but beat predicting no change between like cases. Against 24 measured levels of transition metals placed likewise, HSE06 was 0.18 eV off on average (13% of the gap). That passed our check. Against 9 measured levels in insulators, which are less surely assigned, HSE06 gave a value for 7, and was 0.54 eV off on average (8% of the insulator's calculated gap), mostly too low. That missed our marks, but beat predicting no change between like cases. Against 36 measured valence offsets at insulators, HSE06 was 0.73 eV off on average (36% of their size), mostly too low. That missed our marks, but beat predicting no change between like cases. HSE06's isotropic hyperfine couplings were a median of 22% from 9 measured ones. That missed our marks, but beat predicting no change between like cases."], "members": [{"member": "F", "note": "The stack was built round an H atom at this site, so a larger passivant may have less room than one that was there as the insulator grew. Bare: In HSE06 the search found a lower electronic state for charge −1, whose energy is given without a relaxation of its own. Bare: In charge +1 the atoms ended in different forms in HSE06 and r²SCAN, so part of their difference is one of structure. Bare: In HSE06 a small part of charge −1 lies in the stack's own bands. Bare: In HSE06 charge −1 has a partly filled orbital.", "HSE06": 6.92, "HISS": 7.07, "r²SCAN": 7.04}, {"member": "H", "note": "Bare: In HSE06 the search found a lower electronic state for charge −1, whose energy is given without a relaxation of its own. Bare: In charge +1 the atoms ended in different forms in HSE06 and r²SCAN, so part of their difference is one of structure. Bare: In HSE06 a small part of charge −1 lies in the stack's own bands. Bare: In HSE06 charge −1 has a partly filled orbital.", "HSE06": 4.21, "HISS": 4.29, "r²SCAN": 4.22}], "agreement": {"margin": 0.05, "all methods": {"on_each_member's_sign": {"agree": 2, "disagree": 0}, "on_each_pair's_order": {"agree": 1, "disagree": 0}}, "HISS against HSE06": {"on_each_member's_sign": {"agree": 2, "disagree": 0}, "on_each_pair's_order": {"agree": 1, "disagree": 0}, "mean_difference": 0.115, "mean_absolute_difference_as_percent_of_the_mean_size": 2.1, "mean_absolute_difference_in_changes_between_members_as_percent_of_their_mean_size": 2.6}, "r²SCAN against HSE06": {"on_each_member's_sign": {"agree": 2, "disagree": 0}, "on_each_pair's_order": {"agree": 1, "disagree": 0}, "mean_difference": 0.065, "mean_absolute_difference_as_percent_of_the_mean_size": 1.2, "mean_absolute_difference_in_changes_between_members_as_percent_of_their_mean_size": 4.1}}}, {"quantity": "the energy that passivation takes up, in eV, with atoms exchanged with their elements and the Fermi level at mid-gap in Si", "methods_and_checks": ["Plane-wave PAW DFT, with waves that fade out about a cutoff of 510 eV and end at 561, the one k-point (¼, ¼, ¼) and 0.01 eV of Gaussian smearing. The meta-GGA r²SCAN and the screened hybrid HSE06 each relaxed all the atoms, at a fixed lattice. The learned potential PET-MAD proposed the forms. Each defect is in its lowest held charge, and a group such as OH is whole unless a note says otherwise. A layer's band edges are calculated apart, in the same functional on a k-mesh, and lined up by the potential at its inner atoms. They are the bulk material's, and lack a thin layer's confinement, though a monolayer's are those of the lone sheet. A crystal's have r²SCAN's shift from spin–orbit coupling, which nothing else has, and a glass's lie in the tails of its bands. Against 10 measured activation energies of H₂'s reaction with dangling bonds and of the H's loss, with zero-point terms, HSE06 was 0.35 eV off on average (16% of their size). That missed our marks, but beat predicting no change between like cases. The others' mean misses were: HISS 0.36 eV (17%), r²SCAN 0.39 eV (18%). At the Si and Ge of a channel, its barriers counted from H₂ in the gas were on average 0.33 eV too low (21%), and its energies to free an H atom 0.48 eV too high (18%). Some of the measured barriers count from H₂ dissolved in the oxide, which could move that first error by 0.1 eV (6%) either way. Those are all in Si, SiGe, SiC or SiO₂, and no other material's, passivant's or step's energy was checked. r²SCAN's anharmonic X–H stretches were on average 2.6% from 12 measured ones, some of them on free surfaces. That failed our check, as it did no better between like cases than predicting no change. Against 10 measured levels of dangling bonds at Si and SiC under SiO₂, HSE06 was 0.58 eV off on average (28% of the gap). That failed our check, as it did no better between like cases than predicting no change. On Si its +1/0 levels were on average 0.31 eV too low (28%), and its 0/−1 levels 0.13 eV too high (12%). On SiC those of a C adatom over a second-layer C, which may not be the measured centre, were 2.01 eV too high (62%). Against 46 measured levels of main-group defects in bulk crystals, placed in the middle of such stacks' channels, HSE06 gave a value for 43, and was 0.13 eV off on average (7% of the gap). That missed our marks, but beat predicting no change between like cases. Against 24 measured levels of transition metals placed likewise, HSE06 was 0.18 eV off on average (13% of the gap). That passed our check. Against 9 measured levels in insulators, which are less surely assigned, HSE06 gave a value for 7, and was 0.54 eV off on average (8% of the insulator's calculated gap), mostly too low. That missed our marks, but beat predicting no change between like cases. Against 36 measured valence offsets at insulators, HSE06 was 0.73 eV off on average (36% of their size), mostly too low. That missed our marks, but beat predicting no change between like cases. HSE06's isotropic hyperfine couplings were a median of 22% from 9 measured ones. That missed our marks, but beat predicting no change between like cases."], "members": [{"member": "F", "note": "The stack was built round an H atom at this site, so a larger passivant may have less room than one that was there as the insulator grew. Bare: In HSE06 the search found a lower electronic state for charge −1, whose energy is given without a relaxation of its own. Bare: In charge +1 the atoms ended in different forms in HSE06 and r²SCAN, so part of their difference is one of structure. Bare: In HSE06 a small part of charge −1 lies in the stack's own bands. Bare: In HSE06 charge −1 has a partly filled orbital.", "HSE06": -6.14, "HISS": -6.43, "r²SCAN": -6.19}, {"member": "H", "note": "Bare: In HSE06 the search found a lower electronic state for charge −1, whose energy is given without a relaxation of its own. Bare: In charge +1 the atoms ended in different forms in HSE06 and r²SCAN, so part of their difference is one of structure. Bare: In HSE06 a small part of charge −1 lies in the stack's own bands. Bare: In HSE06 charge −1 has a partly filled orbital.", "HSE06": -1.94, "HISS": -2.02, "r²SCAN": -1.88}], "agreement": {"margin": 0.05, "all methods": {"on_each_member's_sign": {"agree": 2, "disagree": 0}, "on_each_pair's_order": {"agree": 1, "disagree": 0}}, "HISS against HSE06": {"on_each_member's_sign": {"agree": 2, "disagree": 0}, "on_each_pair's_order": {"agree": 1, "disagree": 0}, "mean_difference": -0.185, "mean_absolute_difference_as_percent_of_the_mean_size": 4.6, "mean_absolute_difference_in_changes_between_members_as_percent_of_their_mean_size": 5.0}, "r²SCAN against HSE06": {"on_each_member's_sign": {"agree": 2, "disagree": 0}, "on_each_pair's_order": {"agree": 1, "disagree": 0}, "mean_difference": 0.005, "mean_absolute_difference_as_percent_of_the_mean_size": 1.4, "mean_absolute_difference_in_changes_between_members_as_percent_of_their_mean_size": 2.6}}}]}